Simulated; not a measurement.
{"formula": "Fe4Pd3Pt", "space_group": "Pmma", "property": "electric field gradients and quadrupole couplings", "method": {"name": "r²SCAN", "program": "our DFT code", "known_error": "These runs use our DFT code's usual PAW data, as the ground state did."}, "notes": ["The gradients are for atoms at rest. Vzz is the tensor's principal value of largest size. A coupling is the size of eQVzz/h, for the isotope's tabulated quadrupole moment Q (Stone, IAEA, INDC(NDS)-0833, 2021). A site's number counts its element's sites in the structure's order.", "Spin–orbit coupling is left out, which can move the gradients at and beside Pt. In our tests it moved some heavy elements' by next to nothing, and Bi's in Bi₂Se₃ by over half.", "We haven't compared a gradient at Pt with measurement, so the known error doesn't cover it.", "The gradients are those of the magnetic state, whose order, uneven filling of the orbitals or slight distortion can give a site a gradient or an asymmetry that the structure's symmetry forbids. Where it makes a site's atoms differ, the largest is given. An NQR line leaves out the hyperfine field of that order, which would split it.", "The remaining notes are on the crystal's structure and ground state.", "r²SCAN puts the magnetic metals Cr, Fe and Co too low in energy beside many of their compounds, so one that has been made can seem unstable, most of all where that element is among its competing phases.", "r²SCAN can give a metal moments that are too large, or that the real one lacks, and can choose the wrong order."], "caution": "Some of these results are doubtful; see the notes after them.", "values": {"sites": {"Fe1": {"Vzz_1e21_V_per_m2": 4.71, "asymmetry": 0.52}, "Fe2": {"Vzz_1e21_V_per_m2": 2.06, "asymmetry": 0.75}, "Pd1": {"Vzz_1e21_V_per_m2": 3.99, "asymmetry": 0.76, "isotope": "105Pd", "quadrupole_coupling_size_MHz": 63.7, "highest_NQR_line_MHz": 17.6}, "Pd2": {"Vzz_1e21_V_per_m2": 1.09, "asymmetry": 0.22, "isotope": "105Pd", "quadrupole_coupling_size_MHz": 17.4, "highest_NQR_line_MHz": 5.18}, "Pd3": {"Vzz_1e21_V_per_m2": -1.29, "asymmetry": 0.08, "isotope": "105Pd", "quadrupole_coupling_size_MHz": 20.5, "highest_NQR_line_MHz": 6.14}, "Pt": {"Vzz_1e21_V_per_m2": 2.88, "asymmetry": 0.55, "Vzz_axis": "at 64° to its shortest bond (to Fe)"}}}, "structure": {"cell": {"a": 8.767, "b": 5.433, "c": 4.621}, "sites": [["Fe", "4g", 0, 0.2521, 0], ["Fe", "4k", 0.25, 0.2557, 0.3464], ["Pd", "2c", 0, 0, 0.5], ["Pd", "2e", 0.25, 0, 0.8577], ["Pd", "2f", 0.25, 0.5, 0.8551], ["Pt", "2d", 0, 0.5, 0.5]], "relaxed_in": "r²SCAN", "starting_structure": "a calculated one from the Alexandria database"}, "ground_state": {"method": "r²SCAN", "program": "our DFT code", "energy_above_hull_meV_per_atom": 28, "magnetic_order": "ferromagnetic"}, "notes_on_the_results": {"notes": ["At Pt, a coarser mesh of k-points changes the gradient by 13%.", "By Löwdin's projections in our DFT code, Pt's d orbitals hold 9.09 electrons, and dxy + dx²−y² − (dxz + dyz)/2 − dz² is −0.01, with z along the axis of Vzz. These counts move charge from anions to cations, so they compare only between sites with like neighbours, and to about 0.03 electron. A positive imbalance makes Vzz more positive, but uneven p orbitals, which aren't counted, often outweigh it.", "The gradient at Pd1, Pd2, Pd3 and Pt is what is left of large parts that cancel. In our repeats of gradients over 0.3 × 10²¹ V/m² that passed our other checks, our DFT code's and VASP's sizes differed by over a quarter at 3 of 36 sites of Pd.", "At Fe1, Fe2, Pd1, Pd2 and Pd3, a coarser mesh of k-points may change the gradient by up to a quarter, or by 0.04 × 10²¹ V/m² where it is small."]}, "run_times": {"this_property": ["Our DFT code, r²SCAN single point with electric field gradients (16 atoms, 900 k-points, spin-polarised): 4.7 min on 16 vCPUs (Intel Xeon).", "Our DFT code, r²SCAN single point with electric field gradients on a coarser k-mesh as a check (16 atoms, 432 k-points, spin-polarised): 2.1 min on 16 vCPUs (Intel Xeon).", "Our DFT code, r²SCAN single point (16 atoms, 432 k-points, spin-polarised): 2.7 min on 16 vCPUs (Intel Xeon).", "Together these used 2.5 vCPU-hours."]}}